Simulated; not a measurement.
{"formula": "Hf2TaNi", "space_group": "P4/mmm", "property": "orbital make-up of the electronic states", "method": {"name": "r²SCAN, with Löwdin's projections of the states", "program": "our DFT code", "known_error": "In our tests on 61 crystals, our DFT code and VASP agreed within 0.05 eV on a centre and 1 point on a share nine times in ten, but another choice of orbitals often changes a share by 10 to 60% of itself, and typically moves a centre by 0.1 eV, or by 0.3 for an early metal's d and 0.7 for a metal's p."}, "notes": ["Our DFT code projects the states on free atoms' orbitals, made orthogonal by Löwdin's method, and our own script averages over energy, so counts and shares are approximate.", "A shell's centre is the mean energy of the middle 80% of its filled states, over all its element's atoms, and its marks are the means around their 10% and 90% points. Its count includes its share of the bonds, so a formally empty shell has one too.", "Energies are from the Fermi level, and states are counted down to −12 eV, or −17 for Hf 5d and Ta 5d. A shell may have gaps between its marks, so its centre is a mean and needn't be a level. Weight in a distant band can pull a mark far out, and the centre too.", "Densities of states are of both spins, and are converged to about 5%, except beside narrow peaks and in dips. Those at the Fermi level are averaged over about 0.1 eV, so beside a steep edge they take in its tail.", "The rest of the states lies in shells that aren't named, such as most elements' outer s, or in no orbital, as between the atoms. Most metals' empty p shells aren't projected on, so their neighbours' counts and shares take in part of that weight.", "These states are calculated without spin–orbit coupling, which would split Hf 5d and Ta 5d."], "values": {"filled_shells": {"Hf 5d": {"electrons_per_atom": 3.1, "centre_eV": -2.31, "lower_mark_eV": -4.3, "upper_mark_eV": -0.5}, "Ta 5d": {"electrons_per_atom": 4.0, "centre_eV": -1.88, "lower_mark_eV": -3.8, "upper_mark_eV": -0.6}, "Ni 3d": {"electrons_per_atom": 8.8, "centre_eV": -2.33, "lower_mark_eV": -3.4, "upper_mark_eV": -1.1}}, "states_at_the_fermi_level_per_eV_per_atom": 0.67, "mean_states_per_eV_per_atom_in_ranges_from_the_fermi_level": {"−1.5 to 0 eV": 0.96, "−0.3 to 0 eV": 0.59, "0 to 0.3 eV": 0.78, "0 to 1.5 eV": 0.99}, "shares_at_the_fermi_level_percent": {"Hf 5d": 52, "Ta 5d": 19, "Ni 3d": 11, "the rest": 18}, "states_at_the_fermi_level_per_eV_per_atom_of_its_element": {"Hf 5d": 0.69, "Ta 5d": 0.51, "Ni 3d": 0.31}}, "structure": {"cell": {"a": 3.081, "c": 7.547}, "sites": [["Hf", "2g", 0, 0, 0.2792], ["Ta", "1c", 0.5, 0.5, 0], ["Ni", "1d", 0.5, 0.5, 0.5]], "relaxed_in": "r²SCAN", "starting_structure": "a calculated one from the Alexandria database"}, "ground_state": {"method": "r²SCAN", "program": "our DFT code", "energy_above_hull_meV_per_atom": 94, "magnetic_order": "none"}, "notes_on_the_results": {"notes": ["Within 1.5 eV of the Fermi level the density of states, per eV and atom and averaged over about 0.1 eV, is highest (1.37) at +1.05 eV. Within 1.5 eV of the Fermi level it is lowest (0.55) at −0.10 eV."]}, "run_times": {"this_property": ["Our DFT code, r²SCAN single point with density of states (4 atoms, 720 k-points, 3,969-point k-mesh for the density of states): 38 s on 4 vCPUs (Intel Xeon)."]}}